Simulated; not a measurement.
{"formula": "Ba2Au7Zn12", "space_group": "P-6", "property": "orbital make-up of the electronic states", "method": {"name": "r²SCAN, with Löwdin's projections of the states", "program": "our DFT code", "known_error": "In our tests on 61 crystals, our DFT code and VASP agreed within 0.05 eV on a centre and 1 point on a share nine times in ten, but another choice of orbitals often changes a share by 10 to 60% of itself, and typically moves a centre by 0.1 eV, or by 0.3 for an early metal's d and 0.7 for a metal's p."}, "notes": ["Our DFT code projects the states on free atoms' orbitals, made orthogonal by Löwdin's method, and our own script averages over energy, so counts and shares are approximate.", "A shell's centre is the mean energy of the middle 80% of its filled states, over all its element's atoms, and its marks are the means around their 10% and 90% points. Its count includes its share of the bonds, so a formally empty shell has one too.", "In our tests against measurement (in arXiv:1505.05245 and arXiv:2007.11150), r²SCAN put the d states of Zn and Cd 1.6 to 3.2 eV too high.", "Energies are from the Fermi level, and states are counted down to −12 eV, or −17 for Ba 5p and Zn 3d. A shell may have gaps between its marks, so its centre is a mean and needn't be a level. Weight in a distant band can pull a mark far out, and the centre too.", "Densities of states are of both spins, and are converged to about 5%, except beside narrow peaks and in dips. Those at the Fermi level are averaged over about 0.1 eV, so beside a steep edge they take in its tail.", "The empty d shell of Ba is projected on for the shares, and not for the counts.", "The d shell of Ba is wide enough to take in part of the neighbours' states, so its weight at the Fermi level can be too high.", "These states are calculated without spin–orbit coupling, which would split Au 5d and Ba 5p."], "caution": "Some of these results are doubtful; see the notes after them.", "values": {"filled_shells": {"Ba 5p": {"electrons_per_atom": 6.0, "centre_eV": -13.62, "lower_mark_eV": -13.8, "upper_mark_eV": -12.9}, "Au 5d": {"electrons_per_atom": 9.8, "centre_eV": -5.03, "lower_mark_eV": -6.8, "upper_mark_eV": -4.1}, "Zn 3d": {"electrons_per_atom": 10.0, "centre_eV": -7.6, "lower_mark_eV": -8.0, "upper_mark_eV": -6.8}}, "states_at_the_fermi_level_per_eV_per_atom": 0.27, "mean_states_per_eV_per_atom_in_ranges_from_the_fermi_level": {"−1.5 to 0 eV": 0.31, "−0.3 to 0 eV": 0.28, "0 to 0.3 eV": 0.32, "0 to 1.5 eV": 0.3}, "shares_at_the_fermi_level_percent": {"Ba 5d": 18, "Au 5d": 6, "Zn 3d": 1, "the rest": 75}, "states_at_the_fermi_level_per_eV_per_atom_of_its_element": {"Ba 5d": 0.5, "Au 5d": 0.047, "Zn 3d": 0.005}}, "structure": {"cell": {"a": 10.149, "c": 4.377}, "sites": [["Ba", "1a", 0, 0, 0], ["Ba", "1d", "1/3", "2/3", 0.5], ["Au", "1e", "2/3", "1/3", 0], ["Au", "3j", 0.0213, 0.456, 0], ["Au", "3k", 0.2556, 0.2508, 0.5], ["Zn", "3j", 0.149, 0.7636, 0], ["Zn", "3j", 0.379, 0.2142, 0], ["Zn", "3k", 0.0112, 0.2876, 0.5], ["Zn", "3k", 0.5631, 0.4189, 0.5]], "relaxed_in": "r²SCAN", "starting_structure": "a calculated one from the Alexandria database"}, "ground_state": {"method": "r²SCAN", "program": "our DFT code", "energy_above_hull_meV_per_atom": 44, "magnetic_order": "none"}, "notes_on_the_results": {"notes": ["Within 1.5 eV of the Fermi level the density of states, per eV and atom and averaged over about 0.1 eV, is highest (0.41) at +0.60 eV. Within 1.5 eV of the Fermi level it is lowest (0.22) at +1.15 eV.", "The rest of the states lies in shells that aren't named, such as most elements' outer s, or in no orbital, as between the atoms. At the Fermi level it is so large that the named shells are a poor description. Most metals' empty p shells aren't projected on, so their neighbours' counts and shares take in part of that weight."]}, "run_times": {"this_property": ["Our DFT code, r²SCAN single point with density of states, 2 runs (21 atoms, 128 k-points, 960-point k-mesh for the density of states): 2.5 to 2.8 min each on 16 vCPUs (Intel Xeon).", "Of these, the runs added for the analysis of the shells (methods run: r²SCAN) used 45 vCPU-minutes.", "Of these, the runs added for the analysis of the Fermi level (methods run: r²SCAN) used 40 vCPU-minutes.", "A calculation may also rest on runs that weren't added for it."]}}